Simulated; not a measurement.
{"series": "Wet etching by water, with 3 further water molecules: Si(OH)₃ bound to an organic group", "what_changes": "the group that leaves", "about": "These values are gathered from the members' own records, and the series may have further members that aren't given here. A pair of members is compared in the methods that have both. The methods disagree on it if two put it in opposite orders, each by more than any stated margin, and it's otherwise too close to tell if one is within that margin. Signs are counted likewise. A percentage is null where the mean size is within the margin. Agreement between methods doesn't show that they're right.", "quantities": [{"quantity": "the free-energy barrier at 25 °C, in kJ/mol, as the largest rise from the separate reactants, their complex or an intermediate", "methods_and_checks": ["Each cluster is a free molecule, whose name gives the bond that breaks after a dash, or as atoms 1 and 2 of its SMILES, and one step's rate isn't a film's etch rate. The functionals' values are def2-TZVPD single points by PySCF 2.15.1, in SMD water unless another continuum is named, on B3LYP-D4's structures, which a learned potential proposed, and with B3LYP-D4's vibrations. Any CCSD(T) is Psi4 1.11's DLPNO, with MP2's correction to the basis limit and ωB97M-V's solvation. The separate reactants are the cluster alone, and the etchant with its waters, each at 1 mol/L but for water, which is pure. Every method's barrier is along the path whose top is the lowest found by ωB97M-V, though it may start from a minimum beside that path, and every method's highest free energy is on that same path, which needn't be the lowest by the other methods. These calculations missed their check against measurements. ωB97M-V's barriers are 13 kJ/mol (17%) off on average for molecules in water, and order 49 of 53 clearly different pairs rightly, but its differences are about as far off as the measured ones are large. Against films' etch rates it's 27 kJ/mol (30%) off for Si, Ge and their compounds, and 44 (54%) too low for metals' oxides. It orders only 24 of 35 clear pairs of films rightly, and wrongly makes nitride faster than silica in dilute HF, and Ge slower than Si in H₂O₂."], "members": [{"member": "Si(OH)₃–CH₃", "note": "Associative.", "ωB97M-V": 207.9, "PBE0-D3(BJ)": 201.1, "r²SCAN-D4": 185.5, "LC-ωPBE-D3(BJ)": 207.9, "CCSD(T)": 220.0, "ωB97M-V in C-PCM": 214.1}, {"member": "Si(OH)₃–C₂H₅", "note": "Dissociative.", "ωB97M-V": 205.5, "PBE0-D3(BJ)": 192.6, "r²SCAN-D4": 178.0, "LC-ωPBE-D3(BJ)": 205.3, "CCSD(T)": 217.8, "ωB97M-V in C-PCM": 210.6}, {"member": "Si(OH)₃–CH=CH₂", "note": "Direct. Its record lists a doubt.", "ωB97M-V": 166.1, "PBE0-D3(BJ)": 159.1, "r²SCAN-D4": 141.1, "LC-ωPBE-D3(BJ)": 166.9, "CCSD(T)": 178.8, "ωB97M-V in C-PCM": 172.7}, {"member": "Si(OH)₃–C≡CH", "note": "Associative.", "ωB97M-V": 102.0, "PBE0-D3(BJ)": 102.4, "r²SCAN-D4": 98.5, "LC-ωPBE-D3(BJ)": 110.2, "CCSD(T)": 117.9, "ωB97M-V in C-PCM": 115.9}, {"member": "Si(OH)₃–C₆H₅", "note": "Direct.", "ωB97M-V": 165.6, "PBE0-D3(BJ)": 160.0, "r²SCAN-D4": 142.5, "LC-ωPBE-D3(BJ)": 166.7, "ωB97M-V in C-PCM": 171.4}, {"member": "Si(OH)₃–CH₂OH", "note": "Associative.", "ωB97M-V": 169.2, "PBE0-D3(BJ)": 169.9, "r²SCAN-D4": 159.7, "LC-ωPBE-D3(BJ)": 182.6, "CCSD(T)": 176.4, "ωB97M-V in C-PCM": 166.4}, {"member": "Si(OH)₃–CH₂NH₂", "note": "Associative.", "ωB97M-V": 100.8, "PBE0-D3(BJ)": 106.6, "r²SCAN-D4": 104.5, "LC-ωPBE-D3(BJ)": 110.7, "CCSD(T)": 104.7, "ωB97M-V in C-PCM": 98.0}, {"member": "Si(OH)₃–CH₂F", "note": "Associative.", "ωB97M-V": 177.4, "PBE0-D3(BJ)": 175.5, "r²SCAN-D4": 164.0, "LC-ωPBE-D3(BJ)": 188.8, "CCSD(T)": 189.0, "ωB97M-V in C-PCM": 181.8}, {"member": "Si(OH)₃–CH₂Cl", "note": "Associative.", "ωB97M-V": 170.8, "PBE0-D3(BJ)": 165.0, "r²SCAN-D4": 155.4, "LC-ωPBE-D3(BJ)": 183.9, "CCSD(T)": 180.3, "ωB97M-V in C-PCM": 173.4}, {"member": "Si(OH)₃–CF₃", "note": "Associative.", "ωB97M-V": 91.7, "PBE0-D3(BJ)": 97.9, "r²SCAN-D4": 88.8, "LC-ωPBE-D3(BJ)": 105.1, "ωB97M-V in C-PCM": 100.6}], "agreement": {"margin": 4.0, "all methods": {"on_each_member's_sign": {"agree": 10, "disagree": 0}, "on_each_pair's_order": {"agree": 36, "disagree": 4, "too_close_to_tell": 5}}, "PBE0-D3(BJ) against ωB97M-V": {"on_each_member's_sign": {"agree": 10, "disagree": 0}, "on_each_pair's_order": {"agree": 39, "disagree": 0, "too_close_to_tell": 6}, "mean_difference": -2.69, "mean_absolute_difference_as_percent_of_the_mean_size": 3.4, "mean_absolute_difference_in_changes_between_members_as_percent_of_their_mean_size": 14.8}, "r²SCAN-D4 against ωB97M-V": {"on_each_member's_sign": {"agree": 10, "disagree": 0}, "on_each_pair's_order": {"agree": 39, "disagree": 0, "too_close_to_tell": 6}, "mean_difference": -13.9, "mean_absolute_difference_as_percent_of_the_mean_size": 9.4, "mean_absolute_difference_in_changes_between_members_as_percent_of_their_mean_size": 26.4}, "LC-ωPBE-D3(BJ) against ωB97M-V": {"on_each_member's_sign": {"agree": 10, "disagree": 0}, "on_each_pair's_order": {"agree": 39, "disagree": 0, "too_close_to_tell": 6}, "mean_difference": 7.11, "mean_absolute_difference_as_percent_of_the_mean_size": 4.6, "mean_absolute_difference_in_changes_between_members_as_percent_of_their_mean_size": 14.3}, "ωB97M-V in C-PCM against ωB97M-V": {"on_each_member's_sign": {"agree": 10, "disagree": 0}, "on_each_pair's_order": {"agree": 36, "disagree": 0, "too_close_to_tell": 9}, "mean_difference": 4.79, "mean_absolute_difference_as_percent_of_the_mean_size": 3.8, "mean_absolute_difference_in_changes_between_members_as_percent_of_their_mean_size": 11.9}, "CCSD(T) against ωB97M-V": {"on_each_member's_sign": {"agree": 8, "disagree": 0}, "on_each_pair's_order": {"agree": 23, "disagree": 0, "too_close_to_tell": 5}, "mean_difference": 10.7, "mean_absolute_difference_as_percent_of_the_mean_size": 6.6, "mean_absolute_difference_in_changes_between_members_as_percent_of_their_mean_size": 9.2}}}, {"quantity": "the path's highest free energy above the separate reactants at 25 °C, in kJ/mol", "methods_and_checks": ["Each cluster is a free molecule, whose name gives the bond that breaks after a dash, or as atoms 1 and 2 of its SMILES, and one step's rate isn't a film's etch rate. The functionals' values are def2-TZVPD single points by PySCF 2.15.1, in SMD water unless another continuum is named, on B3LYP-D4's structures, which a learned potential proposed, and with B3LYP-D4's vibrations. Any CCSD(T) is Psi4 1.11's DLPNO, with MP2's correction to the basis limit and ωB97M-V's solvation. The separate reactants are the cluster alone, and the etchant with its waters, each at 1 mol/L but for water, which is pure. Every method's barrier is along the path whose top is the lowest found by ωB97M-V, though it may start from a minimum beside that path, and every method's highest free energy is on that same path, which needn't be the lowest by the other methods. These calculations missed their check against measurements. ωB97M-V's barriers are 13 kJ/mol (17%) off on average for molecules in water, and order 49 of 53 clearly different pairs rightly, but its differences are about as far off as the measured ones are large. Against films' etch rates it's 27 kJ/mol (30%) off for Si, Ge and their compounds, and 44 (54%) too low for metals' oxides. It orders only 24 of 35 clear pairs of films rightly, and wrongly makes nitride faster than silica in dilute HF, and Ge slower than Si in H₂O₂."], "members": [{"member": "Si(OH)₃–CH₃", "ωB97M-V": 207.9, "PBE0-D3(BJ)": 201.1, "r²SCAN-D4": 185.5, "LC-ωPBE-D3(BJ)": 207.9, "CCSD(T)": 220.0, "ωB97M-V in C-PCM": 214.1}, {"member": "Si(OH)₃–C₂H₅", "ωB97M-V": 205.5, "PBE0-D3(BJ)": 192.6, "r²SCAN-D4": 178.0, "LC-ωPBE-D3(BJ)": 205.3, "CCSD(T)": 217.8, "ωB97M-V in C-PCM": 210.6}, {"member": "Si(OH)₃–CH=CH₂", "ωB97M-V": 166.1, "PBE0-D3(BJ)": 159.1, "r²SCAN-D4": 141.1, "LC-ωPBE-D3(BJ)": 166.9, "CCSD(T)": 178.8, "ωB97M-V in C-PCM": 172.7}, {"member": "Si(OH)₃–C≡CH", "ωB97M-V": 102.0, "PBE0-D3(BJ)": 102.4, "r²SCAN-D4": 98.5, "LC-ωPBE-D3(BJ)": 110.2, "CCSD(T)": 117.9, "ωB97M-V in C-PCM": 115.9}, {"member": "Si(OH)₃–C₆H₅", "ωB97M-V": 165.6, "PBE0-D3(BJ)": 160.0, "r²SCAN-D4": 142.5, "LC-ωPBE-D3(BJ)": 166.7, "ωB97M-V in C-PCM": 171.4}, {"member": "Si(OH)₃–CH₂OH", "ωB97M-V": 169.2, "PBE0-D3(BJ)": 169.9, "r²SCAN-D4": 159.7, "LC-ωPBE-D3(BJ)": 182.6, "CCSD(T)": 176.4, "ωB97M-V in C-PCM": 166.4}, {"member": "Si(OH)₃–CH₂NH₂", "ωB97M-V": 100.8, "PBE0-D3(BJ)": 101.5, "r²SCAN-D4": 93.8, "LC-ωPBE-D3(BJ)": 110.7, "CCSD(T)": 104.7, "ωB97M-V in C-PCM": 98.0}, {"member": "Si(OH)₃–CH₂F", "ωB97M-V": 177.4, "PBE0-D3(BJ)": 175.5, "r²SCAN-D4": 164.0, "LC-ωPBE-D3(BJ)": 188.8, "CCSD(T)": 189.0, "ωB97M-V in C-PCM": 181.8}, {"member": "Si(OH)₃–CH₂Cl", "ωB97M-V": 170.8, "PBE0-D3(BJ)": 165.0, "r²SCAN-D4": 155.4, "LC-ωPBE-D3(BJ)": 183.9, "CCSD(T)": 180.3, "ωB97M-V in C-PCM": 173.4}, {"member": "Si(OH)₃–CF₃", "ωB97M-V": 91.7, "PBE0-D3(BJ)": 97.9, "r²SCAN-D4": 88.0, "LC-ωPBE-D3(BJ)": 105.1, "ωB97M-V in C-PCM": 100.6}], "agreement": {"margin": 4.0, "all methods": {"on_each_member's_sign": {"agree": 10, "disagree": 0}, "on_each_pair's_order": {"agree": 36, "disagree": 3, "too_close_to_tell": 6}}, "PBE0-D3(BJ) against ωB97M-V": {"on_each_member's_sign": {"agree": 10, "disagree": 0}, "on_each_pair's_order": {"agree": 38, "disagree": 0, "too_close_to_tell": 7}, "mean_difference": -3.2, "mean_absolute_difference_as_percent_of_the_mean_size": 3.1, "mean_absolute_difference_in_changes_between_members_as_percent_of_their_mean_size": 13.1}, "r²SCAN-D4 against ωB97M-V": {"on_each_member's_sign": {"agree": 10, "disagree": 0}, "on_each_pair's_order": {"agree": 39, "disagree": 0, "too_close_to_tell": 6}, "mean_difference": -15.1, "mean_absolute_difference_as_percent_of_the_mean_size": 9.7, "mean_absolute_difference_in_changes_between_members_as_percent_of_their_mean_size": 22.4}, "LC-ωPBE-D3(BJ) against ωB97M-V": {"on_each_member's_sign": {"agree": 10, "disagree": 0}, "on_each_pair's_order": {"agree": 39, "disagree": 0, "too_close_to_tell": 6}, "mean_difference": 7.11, "mean_absolute_difference_as_percent_of_the_mean_size": 4.6, "mean_absolute_difference_in_changes_between_members_as_percent_of_their_mean_size": 14.3}, "ωB97M-V in C-PCM against ωB97M-V": {"on_each_member's_sign": {"agree": 10, "disagree": 0}, "on_each_pair's_order": {"agree": 36, "disagree": 0, "too_close_to_tell": 9}, "mean_difference": 4.79, "mean_absolute_difference_as_percent_of_the_mean_size": 3.8, "mean_absolute_difference_in_changes_between_members_as_percent_of_their_mean_size": 11.9}, "CCSD(T) against ωB97M-V": {"on_each_member's_sign": {"agree": 8, "disagree": 0}, "on_each_pair's_order": {"agree": 23, "disagree": 0, "too_close_to_tell": 5}, "mean_difference": 10.7, "mean_absolute_difference_as_percent_of_the_mean_size": 6.6, "mean_absolute_difference_in_changes_between_members_as_percent_of_their_mean_size": 9.2}}}, {"quantity": "the free energy of the whole reaction with the neutral reagent, between separate molecules with no explicit water at 25 °C, in kJ/mol", "methods_and_checks": ["Each cluster is a free molecule, whose name gives the bond that breaks after a dash, or as atoms 1 and 2 of its SMILES, and one step's rate isn't a film's etch rate. The functionals' values are def2-TZVPD single points by PySCF 2.15.1, in SMD water unless another continuum is named, on B3LYP-D4's structures, which a learned potential proposed, and with B3LYP-D4's vibrations. Any CCSD(T) is Psi4 1.11's DLPNO, with MP2's correction to the basis limit and ωB97M-V's solvation. The separate reactants are the cluster alone, and the etchant with its waters, each at 1 mol/L but for water, which is pure.", "Against eight measured equilibria, ωB97M-V's net reactions are 28 kJ/mol (109%) too favourable for the four in which HF replaces a borate's OH, and 6 (47%) off on average for the rest."], "members": [{"member": "Si(OH)₃–CH₃", "ωB97M-V": -99.2, "PBE0-D3(BJ)": -93.7, "r²SCAN-D4": -103.7, "LC-ωPBE-D3(BJ)": -94.5, "CCSD(T)": -100.1, "ωB97M-V in C-PCM": -107.6}, {"member": "Si(OH)₃–C₂H₅", "ωB97M-V": -106.8, "PBE0-D3(BJ)": -101.6, "r²SCAN-D4": -111.6, "LC-ωPBE-D3(BJ)": -101.7, "CCSD(T)": -107.7, "ωB97M-V in C-PCM": -113.2}, {"member": "Si(OH)₃–CH=CH₂", "ωB97M-V": -103.3, "PBE0-D3(BJ)": -96.8, "r²SCAN-D4": -105.8, "LC-ωPBE-D3(BJ)": -98.9, "CCSD(T)": -103.4, "ωB97M-V in C-PCM": -109.3}, {"member": "Si(OH)₃–C≡CH", "ωB97M-V": -68.8, "PBE0-D3(BJ)": -60.9, "r²SCAN-D4": -66.5, "LC-ωPBE-D3(BJ)": -66.7, "CCSD(T)": -66.9, "ωB97M-V in C-PCM": -72.9}, {"member": "Si(OH)₃–C₆H₅", "ωB97M-V": -110.6, "PBE0-D3(BJ)": -103.7, "r²SCAN-D4": -112.6, "LC-ωPBE-D3(BJ)": -105.0, "CCSD(T)": -109.7, "ωB97M-V in C-PCM": -113.7}, {"member": "Si(OH)₃–CH₂OH", "ωB97M-V": -118.3, "PBE0-D3(BJ)": -114.0, "r²SCAN-D4": -122.8, "LC-ωPBE-D3(BJ)": -114.7, "CCSD(T)": -119.9, "ωB97M-V in C-PCM": -124.0}, {"member": "Si(OH)₃–CH₂NH₂", "ωB97M-V": -118.0, "PBE0-D3(BJ)": -113.3, "r²SCAN-D4": -122.7, "LC-ωPBE-D3(BJ)": -113.5, "CCSD(T)": -119.5, "ωB97M-V in C-PCM": -118.8}, {"member": "Si(OH)₃–CH₂F", "ωB97M-V": -121.9, "PBE0-D3(BJ)": -117.6, "r²SCAN-D4": -125.3, "LC-ωPBE-D3(BJ)": -118.7, "CCSD(T)": -123.9, "ωB97M-V in C-PCM": -128.2}, {"member": "Si(OH)₃–CH₂Cl", "ωB97M-V": -112.2, "PBE0-D3(BJ)": -107.1, "r²SCAN-D4": -115.6, "LC-ωPBE-D3(BJ)": -108.2, "CCSD(T)": -112.6, "ωB97M-V in C-PCM": -118.2}, {"member": "Si(OH)₃–CF₃", "ωB97M-V": -135.0, "PBE0-D3(BJ)": -134.2, "r²SCAN-D4": -136.5, "LC-ωPBE-D3(BJ)": -134.4, "CCSD(T)": -138.6, "ωB97M-V in C-PCM": -136.5}], "agreement": {"margin": 4.0, "all methods": {"on_each_member's_sign": {"agree": 10, "disagree": 0}, "on_each_pair's_order": {"agree": 36, "disagree": 0, "too_close_to_tell": 9}}, "PBE0-D3(BJ) against ωB97M-V": {"on_each_member's_sign": {"agree": 10, "disagree": 0}, "on_each_pair's_order": {"agree": 38, "disagree": 0, "too_close_to_tell": 7}, "mean_difference": 5.12, "mean_absolute_difference_as_percent_of_the_mean_size": 4.7, "mean_absolute_difference_in_changes_between_members_as_percent_of_their_mean_size": 11.1}, "r²SCAN-D4 against ωB97M-V": {"on_each_member's_sign": {"agree": 10, "disagree": 0}, "on_each_pair's_order": {"agree": 37, "disagree": 0, "too_close_to_tell": 8}, "mean_difference": -2.9, "mean_absolute_difference_as_percent_of_the_mean_size": 3.1, "mean_absolute_difference_in_changes_between_members_as_percent_of_their_mean_size": 12.1}, "LC-ωPBE-D3(BJ) against ωB97M-V": {"on_each_member's_sign": {"agree": 10, "disagree": 0}, "on_each_pair's_order": {"agree": 39, "disagree": 0, "too_close_to_tell": 6}, "mean_difference": 3.78, "mean_absolute_difference_as_percent_of_the_mean_size": 3.5, "mean_absolute_difference_in_changes_between_members_as_percent_of_their_mean_size": 8.9}, "CCSD(T) against ωB97M-V": {"on_each_member's_sign": {"agree": 10, "disagree": 0}, "on_each_pair's_order": {"agree": 38, "disagree": 0, "too_close_to_tell": 7}, "mean_difference": -0.82, "mean_absolute_difference_as_percent_of_the_mean_size": 1.3, "mean_absolute_difference_in_changes_between_members_as_percent_of_their_mean_size": 9.3}, "ωB97M-V in C-PCM against ωB97M-V": {"on_each_member's_sign": {"agree": 10, "disagree": 0}, "on_each_pair's_order": {"agree": 37, "disagree": 0, "too_close_to_tell": 8}, "mean_difference": -4.83, "mean_absolute_difference_as_percent_of_the_mean_size": 4.4, "mean_absolute_difference_in_changes_between_members_as_percent_of_their_mean_size": 14.4}}}]}